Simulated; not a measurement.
{"formula": "CsRbFe2Cl8", "space_group": "C2/m", "property": "altermagnetism and spin splitting", "method": {"name": "r²SCAN+U+rVV10 (U = 2.5 eV on Fe)", "program": "dft", "known_error": "Its classing of a given order agreed with a second analysis for all 137 antiferromagnets in our tests, so it is as sure as the calculated order and structure."}, "notes": ["These values belong to the calculated collinear order, which may well not be the real one, and another order would have others.", "The remaining notes are on the crystal's structure and ground state.", "In our tests on five chlorides and bromides, the gap in r²SCAN with a U was up to 1.5 eV too narrow.", "r²SCAN+U+rVV10 can choose the wrong magnetic order, or give one to a crystal that really has none."], "caution": "The crystal's structure or ground state is in some doubt; see the notes after the results.", "structure": {"cell": {"a": 9.98, "b": 7.14, "c": 10.941, "beta": 92.08}, "sites": [["Cs", "2a", 0, 0, 0], ["Rb", "2c", 0, 0, 0.5], ["Fe", "4i", 0.4526, 0, 0.7416], ["Cl", "4i", 0.3328, 0, 0.5679], ["Cl", "4i", 0.3425, 0, 0.9135], ["Cl", "8j", 0.0851, 0.2521, 0.7433]], "relaxed_in": "r²SCAN+U+rVV10 (U = 2.5 eV on Fe)", "starting_structure": "a calculated one from the Alexandria database"}, "values": {"is_altermagnet": false, "largest_spin_moment_within_a_sphere_μB": 3.9}, "ground_state": {"method": "r²SCAN+U+rVV10", "program": "dft", "energy_above_hull_meV_per_atom": 33, "magnetic_order": "antiferromagnetic"}, "notes_on_the_results": {"notes": ["In the calculated order, spins are parallel out to 5.70 Å, and opposed in half of the Fe–Fe pairs at 6.14 Å and in all at 7.14 Å. The real crystal's pattern can be another.", "It isn't an altermagnet, since a translation takes one spin's atoms to the other's, which makes the two spins' bands the same at every k-point. None of the orders that were searched is one.", "The remaining notes are on the crystal's structure and ground state.", "The crystal's relaxation moved far from the starting structure."]}}